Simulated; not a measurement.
{"formula": "Ag2In2Se3S", "space_group": "C2", "property": "Seebeck coefficient against doping and temperature", "of": {"carriers": "electrons"}, "method": {"name": "Boltzmann equation at a constant relaxation time, on HSE06's bands with spin–orbit coupling, as our own script fitted them to its levels and r²SCAN's", "program": "The DFT code and BoltzTraP2 26.3.1", "known_error": "In our tests on 16 doped crystals with gaps under 1 eV in r²SCAN, it missed 66 measured coefficients by 20 μV/K in the median, and nine in ten by under 70."}, "notes": ["BoltzTraP2 interpolated the bands from 289 k-points that symmetry leaves distinct, and misses further points near the edges by about 1 meV.", "Each mass is that of one parabolic band with as many electrons and the same conductivity or Seebeck coefficient.", "The values without an axis are for grains of all orientations side by side. In so low a symmetry the axes are the conductivity's principal ones, which are found anew at each doping and temperature.", "While one sign of carrier conducts, the coefficient depends on how the relaxation time changes with energy, and not on its length. The second set of values has scattering in proportion to the density of states, which in doped crystals missed measurements by more, nearly always falling short, and sometimes had the wrong sign.", "The highest power factor is sought among the dopings of 10¹⁷ to 10²¹ per cm³ that give the coefficient the carriers' own sign, and leave the Fermi level within 0.5 eV of the gap.", "Doping only moves the Fermi level in the static crystal's bands, which is crude at 10²¹ per cm³. Phonon drag and polarons are left out, and whether the crystal can be so doped or so heated isn't calculated.", "The remaining notes are on the crystal's structure and ground state.", "r²SCAN+rVV10 puts Cu's and Ag's filled d levels too high, so such a compound's gap is typically 0.6 to 1.1 eV too narrow, and can close."], "caution": "Some of these results are doubtful; see the notes after them.", "structure": {"cell": {"a": 13.032, "b": 6.131, "c": 5.966, "beta": 117.44}, "sites": [["Ag", "4c", 0.1118, 0, 0.8065], ["In", "4c", 0.1266, 0.5084, 0.3721], ["Se", "2a", 0, 0.7637, 0], ["Se", "4c", 0.2403, 0.2386, 0.2365], ["S", "2b", 0, 0.292, 0.5]], "relaxed_in": "r²SCAN+rVV10", "starting_structure": "a calculated one, made by putting other elements into a structure from the Materials Project or the Crystallography Open Database and relaxing it with the learned potential PET-OMat"}, "values": {"net_doping_per_cm3": [1e+18, 1e+19, 1e+20, 1e+21], "seebeck_coefficient_microvolt_per_K": {"300 K": [-233, -83, -23, null], "600 K": [-324, -147, -46, null], "900 K": [-381, -196, -69, null]}, "seebeck_coefficient_with_scattering_by_density_of_states_microvolt_per_K": {"300 K": [-183, -47, -4, null], "600 K": [-266, -96, -10, null], "900 K": [-318, -135, -19, null]}, "seebeck_coefficient_by_axis_microvolt_per_K": {"best conducting": {"300 K": [-232, -82, -23, null], "600 K": [-323, -146, -46, null], "900 K": [-380, -195, -68, null]}, "second": {"300 K": [-234, -83, -23, null], "600 K": [-325, -148, -47, null], "900 K": [-382, -197, -70, null]}, "third": {"300 K": [-233, -83, -23, null], "600 K": [-324, -147, -46, null], "900 K": [-381, -196, -70, null]}}, "conductivity_over_relaxation_time_1e18_per_ohm_m_s": {"300 K": [0.21, 1.9, 12, null], "600 K": [0.19, 1.8, 12, null], "900 K": [0.17, 1.6, 12, null]}, "conductivity_over_relaxation_time_by_axis_1e18_per_ohm_m_s": {"best conducting": {"300 K": [0.23, 2.0, 13, null], "600 K": [0.21, 1.9, 13, null], "900 K": [0.19, 1.8, 13, null]}, "second": {"300 K": [0.2, 1.8, 12, null], "600 K": [0.18, 1.7, 12, null], "900 K": [0.17, 1.6, 12, null]}, "third": {"300 K": [0.19, 1.7, 12, null], "600 K": [0.18, 1.6, 12, null], "900 K": [0.16, 1.5, 11, null]}}, "undoped_seebeck_coefficient_microvolt_per_K": {"600 K": -703, "900 K": -486}, "undoped_seebeck_coefficient_with_scattering_by_density_of_states_microvolt_per_K": {"600 K": -972, "900 K": -646}, "undoped_seebeck_coefficient_by_axis_microvolt_per_K": {"best conducting": {"600 K": -606, "900 K": -443}, "second": {"600 K": -735, "900 K": -494}, "third": {"600 K": -795, "900 K": -529}}, "undoped_conductivity_over_relaxation_time_1e18_per_ohm_m_s": {"600 K": 4.4e-05, "900 K": 0.0038}, "undoped_conductivity_over_relaxation_time_by_axis_1e18_per_ohm_m_s": {"best conducting": {"600 K": 5.1e-05, "900 K": 0.0043}, "second": {"600 K": 4.2e-05, "900 K": 0.0037}, "third": {"600 K": 3.9e-05, "900 K": 0.0035}}, "undoped_carriers_of_each_sign_per_cm3": {"600 K": 200000000000000.0, "900 K": 1.9e+16}, "fermi_level_above_the_conduction_band_bottom_eV": {"300 K": [0.0, 0.12, 0.46, null], "600 K": [-0.06, 0.1, 0.45, null], "900 K": [-0.15, 0.06, 0.43, null]}, "conductivity_mass_in_electron_masses": {"300 K": [0.14, 0.15, 0.23, null], "600 K": [0.15, 0.16, 0.23, null], "900 K": [0.16, 0.17, 0.24, null]}, "seebeck_mass_in_electron_masses": {"300 K": [0.13, 0.13, 0.16, null], "600 K": [0.13, 0.14, 0.17, null], "900 K": [0.14, 0.14, 0.17, null]}, "highest_power_factor_over_relaxation_time_1e10_W_per_m_K2_s": {"300 K": 1.4, "600 K": 3.8, "900 K": 6.9}, "doping_at_that_power_factor_per_cm3": {"300 K": 4e+18, "600 K": 1e+19, "900 K": 2e+19}, "seebeck_coefficient_at_that_power_factor_microvolt_per_K": {"300 K": -133, "600 K": -133, "900 K": -136}, "gap_of_these_bands_eV": 1.15}, "ground_state": {"method": "r²SCAN+rVV10", "program": "dft", "energy_above_hull_meV_per_atom": 2, "magnetic_order": "none"}, "notes_on_the_results": {"notes": ["The bands are r²SCAN's, corrected by a fit to HSE06's own levels at 39 k-points. Near the edges the fit misses a point that is left out of it by about 3 meV, on average.", "The bands have a gap of 1.15 eV, against a gap of 0.62 eV in r²SCAN with spin–orbit coupling.", "Within 0.3 eV of their bottom, the conduction bands have minima at Γ (one valley).", "The undoped values hang on the gap, and the coefficient above all on the assumption that electrons and holes have the same relaxation time. At 600 and 900 K they hold only for a perfect crystal, since a real one's defects can outnumber so few carriers. At 600 K the coefficient can be tens of μV/K off, since the sums count no state over 18 kT from the Fermi level. At 300 K the gap is too wide for the sums to give them.", "A null Seebeck coefficient at one doping is where the Fermi level would lie over 0.5 eV beyond the gap, which wasn't calculated."]}, "run_times": {"this_property": ["r²SCAN single point, 2 runs (8 atoms): 6 s (50 k-points) and 24 s (200 k-points) on 4 vCPUs (AMD EPYC).", "r²SCAN single point with band energies (8 atoms, 135 k-points, bands at 179 k-points): 15 s on 16 vCPUs (AMD EPYC).", "r²SCAN single point with band energies (8 atoms, 135 k-points, bands at 5 k-points): 18 s on 4 vCPUs (AMD EPYC).", "r²SCAN+SOC single point with band energies, 6 runs (8 atoms, 96 k-points): from 19 s (bands at 7 k-points) to 52 s (bands at 119 k-points) on 16 vCPUs (AMD EPYC), summing to 3.3 min.", "Gaussian-process model of a hybrid's correction to the bands, 3 runs: 2 s each on 4 vCPUs (AMD EPYC), summing to 6 s.", "HSE06+SOC single point with band energies, 2 runs (8 atoms, 16 k-points, light settings): 3.2 min (bands at 14 k-points) and 3.4 min (bands at 18 k-points) on 16 vCPUs (AMD EPYC).", "BoltzTraP2, band interpolation and Boltzmann transport (8 atoms, 10 bands, 289 irreducible k-points): 16 s on 4 vCPUs (AMD EPYC).", "BoltzTraP2, band interpolation and search for valleys (8 atoms, 10 bands, 289 irreducible k-points): 14 s on 4 vCPUs (AMD EPYC).", "Together these used 2.8 vCPU-hours."]}}